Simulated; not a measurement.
{"formula": "Ca6PdPt2", "space_group": "Immm", "property": "relaxed structure and formation energy", "method": {"name": "r²SCAN", "program": "our DFT code", "known_error": "On alloys and other crystals with few anions or none in our tests, it missed measured formation enthalpies by 0.05 eV per atom and volumes by 1.5% on average. Its competing phases and elements may have used any of our builds. Put on one zero, their energies agreed within 0.13 meV per atom in nine of ten, but about one magnetic run in fifty ended in another state."}, "notes": ["A learned potential took the relaxation's first steps, and DFT finished it. No distortion of lower symmetry was looked for, except any that an order of spins or orbitals brings, so the crystal may be unstable against one.", "The values with spin–orbit coupling rest on a further run, with no atom moved. All the others leave it out. In our tests on six compounds, our DFT code and VASP differed by 0.01 eV per atom on average in the coupling's effect on the formation energy.", "The hull is built from a list of measured and predicted phases of these elements, in the same method. Most of those were relaxed by a learned potential and then loosely by DFT, which in a few left the potential's cell as it was.", "In our tests the cohesive energies of 22 transition metals missed by 0.4 eV per atom on average, and a compound carries its elements' errors in proportion.", "The states at the Fermi level are averaged over about 0.1 eV.", "A label such as Ca1 counts that element's sites, in the structure's order.", "The formation energy is relative to fcc Ca, fcc Pd (ferromagnetic in r²SCAN, unlike the real metal; the moments lower that metal by about 10 meV per Pd atom) and fcc Pt.", "Our list of phases has no other structure of this formula, so none was compared."], "values": {"formation_energy_eV_per_atom": -0.697, "energy_above_hull_meV_per_atom": 39, "cohesive_energy_eV_per_atom": 3.8, "band_gap_eV": 0.0, "states_at_fermi_level_per_eV_per_atom": 0.26, "unenhanced_sommerfeld_coefficient_mJ_per_K2_per_mol_of_atoms": 0.61, "density_g_per_cm3": 4.82, "volume_Å3_per_atom": 28.19, "magnetic_order": "none", "formation_energy_with_spin_orbit_eV_per_atom": -0.673, "band_gap_with_spin_orbit_eV": 0.0, "states_at_fermi_level_with_spin_orbit_per_eV_per_atom": 0.26, "dimensions_of_bonding": 3, "is_polar": false, "nearest_neighbours_Å": {"Ca–Pt": 3.0, "Ca–Pd": 3.03}, "neighbours": {"Ca1": "2 Pt at 3.00 Å, 2 Pd at 3.03 Å and 6 Ca (1 at 3.44, 4 at 3.50 and 1 at 3.53 Å)", "Ca2": "3 Pt at 3.01 Å, 1 Pd at 3.04 Å and 6 Ca (3 at 3.46, 2 at 3.50 and 1 at 3.51 Å)", "Pd": "8 Ca (4 at 3.03 and 4 at 3.04 Å) [cube]", "Pt": "8 Ca (2 at 3.00 and 6 at 3.01 Å) [cube]"}, "lowest_mixture_of_other_formulas": [{"formula": "Ca7Pt3", "space_group": "Pnma", "share_of_atoms": 0.667, "formation_energy_eV_per_atom": -0.769, "structure_is_by_analogy": true}, {"formula": "Ca3Pd2", "space_group": "R-3", "share_of_atoms": 0.278, "formation_energy_eV_per_atom": -0.621, "structure_is_from": "the Materials Project"}, {"formula": "Ca3Pt2", "space_group": "R-3", "share_of_atoms": 0.056, "formation_energy_eV_per_atom": -0.911, "structure_is_from": "the Materials Project"}], "energy_above_that_mixture_meV_per_atom": 39}, "structure": {"cell": {"a": 4.925, "b": 6.969, "c": 14.782}, "sites": [["Ca", "4g", 0, 0.2532, 0], ["Ca", "8l", 0, 0.2484, 0.332], ["Pd", "2b", 0, 0.5, 0.5], ["Pt", "4j", 0.5, 0, 0.3334]], "relaxed_in": "r²SCAN", "before_relaxation": {"source": "a calculated one from the Alexandria database", "space_group": "Immm", "cell": {"a": 4.954, "b": 7.009, "c": 14.853}, "sites": [["Ca", "4g", 0, 0.2531, 0], ["Ca", "8l", 0, 0.2485, 0.3321], ["Pd", "2b", 0, 0.5, 0.5], ["Pt", "4j", 0.5, 0, 0.3334]]}}, "notes_on_the_results": {"notes": ["The relaxed crystal is itself among the listed phases, one from Alexandria.", "No lower state came from starting with parallel spins.", "It has no gap, as the valence and conduction bands overlap, by at least 0.66 eV.", "With spin–orbit coupling it has no gap, as the valence and conduction bands overlap by at least 0.44 eV. Without it there is none, as they overlap by at least 0.66 eV. The two overlaps come from different k-points, so a change in them needn't all be the coupling's."]}, "run_times": {"relaxation_and_ground_state": ["The learned potential PET-MAD, first guess at the structure, which DFT may not use (9 atoms): 13 s on 4 vCPUs (AMD EPYC).", "Our DFT code, r²SCAN single point, 5 runs (9 atoms): from 13 s (135 k-points, light settings) to 28 s (360 k-points) on 4 vCPUs (AMD EPYC), summing to 99 s.", "Our DFT code, r²SCAN relaxation (9 atoms, 144 k-points, 5 steps): 9 s on 16 vCPUs (AMD EPYC).", "Our DFT code, r²SCAN single point with band energies, 3 runs (9 atoms, 200 k-points): from 8 s (bands at 64 k-points) to 31 s (bands at 162 k-points) on 16 vCPUs (AMD EPYC), summing to 54 s.", "Our DFT code, r²SCAN single point with band energies (9 atoms, 200 k-points, bands at 40 k-points): 18 s on 4 vCPUs (AMD EPYC).", "Our DFT code, r²SCAN single point with density of states (9 atoms, 72 k-points, 576-point k-mesh for the density of states): 10 s on 16 vCPUs (AMD EPYC).", "Our DFT code, r²SCAN+SOC single point with density of states (9 atoms, 72 k-points, 576-point k-mesh for the density of states): 29 s on 16 vCPUs (AMD EPYC).", "Our DFT code, r²SCAN+SOC single point with band energies (9 atoms, 72 k-points, bands at 13 k-points): 13 s on 16 vCPUs (AMD EPYC).", "Together these used 39 vCPU-minutes."]}}